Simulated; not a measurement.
{"formula": "FeWO4", "space_group": "P2/c", "property": "surface energy and band edges", "of": {"face": "(1 1 0)", "termination": "O, with O at 1.13 Å beneath it as cut"}, "method": {"name": "r²SCAN+U (U = 2.5 eV on Fe and 3 eV on W) on a slab", "program": "dft"}, "notes": ["Those differ slightly, which adds to the error of any difference between the runs, and can by itself fail a check.", "The cut isn't flat, but goes round some atoms.", "The cut breaks 16.2 Fe–O (2.07 to 2.17 Å) bonds per nm², for the two new faces together.", "In the slab, the orbitals that have a U started from the crystal's own filling. The free atoms were slightly shaken. The outer ions' other fillings weren't searched, and one may lie lower.", "The slab is bare and stoichiometric. A learned potential (PET-OMat) chose its cut and starting positions, from which r²SCAN+U relaxed it.", "The values leave out spin–orbit coupling.", "The remaining notes are on the crystal's structure and ground state.", "In our tests on oxides, the gap in r²SCAN with a U missed measured ones by 0.5 eV on average, and was about as often too wide as too narrow.", "r²SCAN+U can choose the wrong magnetic order, or give one to a crystal that really has none."], "caution": "Some of these results are doubtful; see the notes after them.", "values": {"surface_energy_J_per_m2": null, "ionisation_energy_eV": null, "electron_affinity_eV": null}, "structure": {"cell": {"a": 4.763, "b": 5.686, "c": 4.995, "beta": 90.15}, "sites": [["Fe", "2e", 0, 0.1718, 0.25], ["W", "2f", 0.5, 0.6799, 0.25], ["O", "4g", 0.2456, 0.1247, 0.6069], ["O", "4g", 0.2888, 0.3911, 0.0652]], "relaxed_in": "r²SCAN+U (U = 2.5 eV on Fe and 3 eV on W)", "starting_structure": "a measured one from the Crystallography Open Database", "slab": {"atoms": 72, "thickness_A": 11.0, "surface_cell": {"a": 5.0, "b": 14.83, "gamma": 89.9}}}, "ground_state": {"method": "r²SCAN+U", "program": "dft", "energy_above_hull_meV_per_atom": 0, "magnetic_order": "antiferromagnetic"}, "notes_on_the_results": {"notes": ["The slab, or the cell that it's set against, may not have kept the crystal's state of spins and orbitals. So its figures are unreliable, and none is given as a value.", "The remaining notes are on the crystal's structure and ground state.", "The lowest calculated mixture of competing phases rests on the fitted energy of Fe, with which that metal's compounds are usually off by 0.1 eV for each of its atoms, and seldom by over 0.3. Alloys and other metal-rich compounds of Fe are left out in r²SCAN+U, and one of them might lower the mixture."], "on_the_method": {"known_error": "None applies, since it gives no value."}}, "run_times": {"this_property": ["The learned potential PET-OMat, first guess at the structure, which DFT may not use (24 atoms): 10 s on 4 vCPUs (AMD EPYC).", "The learned potential PET-OMat, screening and relaxations of candidate slabs, 4 runs: from 94 s (at most 96 atoms, 1 face) to 6.4 min (at most 200 atoms, 4 faces) on 16 vCPUs (Intel Xeon), summing to 15 min.", "r²SCAN+U relaxation in a fixed cell, with its SCF unconverged (48 atoms, 8 k-points, spin-polarised, cell with vacuum): 8.4 min on 16 vCPUs (AMD EPYC).", "r²SCAN+U relaxation in a fixed cell (48 atoms, 8 k-points, spin-polarised, cell with vacuum, 9 steps): 47 min on 32 vCPUs (AMD EPYC).", "r²SCAN+U single point, 3 runs (24 atoms, spin-polarised): from 16 s (75 k-points) to 22 s (70 k-points) on 16 vCPUs (AMD EPYC), summing to 55 s.", "r²SCAN+U relaxation in a fixed cell, 3 runs (24 atoms, spin-polarised): from 2.0 min (63 k-points, 8 steps) to 2.9 min (75 k-points, 8 steps) on 16 vCPUs (AMD EPYC), summing to 7.2 min.", "r²SCAN+U single point, 3 runs (spin-polarised, cell with vacuum): from 60 s (48 atoms, 15 k-points) to 1.8 min (72 atoms, 10 k-points) on 16 vCPUs (AMD EPYC), summing to 4.2 min.", "r²SCAN+U relaxation in a fixed cell, 2 runs (72 atoms, spin-polarised, cell with vacuum): 5.6 min (8 k-points, 9 steps) and 9.4 min (6 k-points, 16 steps) on 16 vCPUs (AMD EPYC).", "r²SCAN+U single point with band energies (24 atoms, 30 k-points, bands at 1 k-point, spin-polarised): 27 s on 4 vCPUs (AMD EPYC).", "HSE06 single point with band energies (24 atoms, 30 k-points, bands at 2 k-points, spin-polarised): 83 s on 16 vCPUs (AMD EPYC).", "PBEsol+U single point, 2 runs (24 atoms, 12 k-points, spin-polarised): 5 to 15 s each on 4 vCPUs.", "PBEsol+U search for the lowest filling of the orbitals (24 atoms, 12 k-points, spin-polarised, light settings): 86 s on 4 vCPUs (AMD EPYC).", "HSE06 single point with band energies (24 atoms, 30 k-points, bands at 2 k-points, spin-polarised): 53 s on 16 vCPUs (AMD EPYC).", "Together these used 39 vCPU-hours.", "These runs were for 3 cuts of its faces together."]}}